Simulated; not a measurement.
{"formula": "La2PdGa3Ge4", "space_group": "P-4m2", "property": "plasma frequency and Fermi velocity", "method": {"name": "r²SCAN", "program": "The DFT code and BoltzTraP2 26.3.1", "known_error": "In our tests on 28 metals, its plasma frequencies missed the measured ones by 13% in the median and were mostly too high, most of all in the magnets Fe and FeSn, at 1.7 and 2.6 times the measured."}, "notes": ["BoltzTraP2 interpolated the bands from 660 irreducible k-points. The sums over the Fermi surface are at 300 K, without spin–orbit coupling. The plasma frequency is Drude's, unscreened. All electrons are taken to have one mean free path λ, which isn't calculated. Correlations that make electrons heavier are left out."], "values": {"plasma_frequency_eV": 4.76, "rms_fermi_velocity_1e5_m_per_s": 8.05, "resistivity_times_mean_free_path_1e-16_ohm_m2": 19.8, "lowest_plasma_frequency_eV": 1.72, "highest_plasma_frequency_eV": 5.7, "resistivity_times_mean_free_path_along_best_axis_1e-16_ohm_m2": 14.3, "resistivity_times_mean_free_path_along_worst_axis_1e-16_ohm_m2": 88.1}, "structure": {"cell": {"a": 4.62, "c": 9.65}, "sites": [["La", "2g", 0, 0.5, 0.2426], ["Pd", "1a", 0, 0, 0], ["Ga", "1b", 0.5, 0.5, 0], ["Ga", "2g", 0, 0.5, 0.6193], ["Ge", "1c", 0.5, 0.5, 0.5], ["Ge", "1d", 0, 0, 0.5], ["Ge", "2g", 0, 0.5, 0.8757]], "relaxed_in": "r²SCAN", "starting_structure": "a calculated one from the Alexandria database"}, "ground_state": {"method": "r²SCAN", "program": "dft", "energy_above_hull_meV_per_atom": 108, "magnetic_order": "none"}, "notes_on_the_results": {"notes": ["The plasma frequency is 5.70 eV in the ab plane and 1.72 along c, with a root mean square of 4.76. On their own k-mesh, these sums have 0.28 states per eV and atom at the Fermi level.", "The resistivity times λ is 14.3 × 10⁻¹⁶ Ω m² in the ab plane and 88.1 along c, with a harmonic mean of 19.8."]}, "run_times": {"this_property": ["r²SCAN single point with band energies (10 atoms, 216 k-points, bands at 50 k-points): 52 s on 4 vCPUs (Intel Xeon).", "r²SCAN single point with band energies, 6 runs (10 atoms, 216 k-points): from 16 s (bands at 252 k-points) to 72 s (bands at 320 k-points) on 16 vCPUs, summing to 4.0 min.", "BoltzTraP2, band interpolation and Boltzmann transport, 4 runs (10 atoms): from 6 s (4 bands, 50 irreducible k-points) to 14 s (5 bands, 660 irreducible k-points) on 4 vCPUs (AMD EPYC), summing to 38 s.", "Together these used 71 vCPU-minutes."]}}